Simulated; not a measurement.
{"formula": "Sr2GeSe3", "space_group": "C2/c", "property": "relaxed structure and formation energy", "method": {"name": "r²SCAN+rVV10", "program": "dft", "known_error": "On compounds with a large volume per atom in our tests, it missed measured formation enthalpies by 0.06 eV per atom and volumes by 1.7% on average. Its competing phases and elements may have used any of our builds. Put on one zero, their energies agreed within 0.13 meV per atom in nine of ten, but about one magnetic run in fifty ended in another state."}, "notes": ["A learned potential took the relaxation's first steps, and DFT finished it. No distortion of lower symmetry was looked for, except any that an order of spins or orbitals brings, so the crystal may be unstable against one.", "The hull is built from a list of measured and predicted phases of these elements, in the same method. Most of those were relaxed by a learned potential and then loosely by DFT, which in a few left the potential's cell as it was.", "A label such as Se1 counts that element's sites, in the structure's order.", "The formation energy is relative to fcc Sr (ferromagnetic in r²SCAN+rVV10, unlike the real metal; the moments lower that metal by about 8 meV per Sr atom), diamond Ge and trigonal Se.", "Our list of phases has no other structure of this formula, so none was compared.", "The gap in r²SCAN+rVV10 is typically 20 to 30% too narrow, by our tests."], "structure": {"cell": {"a": 13.571, "b": 6.158, "c": 8.595, "beta": 108.47}, "sites": [["Sr", "8f", 0.1687, 0.0014, 0.0843], ["Ge", "4e", 0, 0.4674, 0.25], ["Se", "4e", 0, 0.0554, 0.25], ["Se", "8f", 0.1567, 0.499, 0.5785]], "relaxed_in": "r²SCAN+rVV10", "before_relaxation": {"source": "a calculated one from the Alexandria database", "space_group": "C2/c", "cell": {"a": 13.703, "b": 6.232, "c": 8.676, "beta": 108.46}, "sites": [["Sr", "8f", 0.1687, 0.0014, 0.0842], ["Ge", "4e", 0, 0.4647, 0.25], ["Se", "4e", 0, 0.0514, 0.25], ["Se", "8f", 0.1564, 0.499, 0.5783]]}}, "values": {"formation_energy_eV_per_atom": -1.597, "energy_above_hull_meV_per_atom": 90, "cohesive_energy_eV_per_atom": 4.27, "band_gap_eV": 2.42, "gap_is_direct": false, "least_direct_gap_eV": 2.53, "density_g_per_cm3": 4.73, "volume_Å3_per_atom": 28.39, "magnetic_order": "none", "dimensions_of_bonding": 3, "is_polar": false, "nearest_neighbours_Å": {"Ge–Se": 2.54, "Sr–Se": 3.07}, "neighbours": {"Sr": "6 Se at 3.07 to 3.11 Å [SrSe₆ octahedron, angles 81 to 95°]", "Ge": "5 Se (1 at 2.54 and 4 at 2.95 Å) [GeSe₅ square pyramid]", "Se1": "1 Ge at 2.54 Å and 4 Sr at 3.07 Å", "Se2": "2 Ge at 2.95 Å and 4 Sr (1 at 3.08, 1 at 3.09 and 2 at 3.11 Å)"}, "lowest_mixture_of_other_formulas": [{"formula": "Sr2Ge2Se5", "space_group": "P2_1/c", "share_of_atoms": 0.5, "formation_energy_eV_per_atom": -1.252, "structure_is_from": "the Materials Project"}, {"formula": "SrSe", "space_group": "Fm-3m", "share_of_atoms": 0.444, "formation_energy_eV_per_atom": -2.388, "structure_is_from": "the Materials Project"}, {"formula": "Ge", "share_of_atoms": 0.056}], "energy_above_that_mixture_meV_per_atom": 90}, "notes_on_the_results": {"notes": ["Through its 6 Se, Sr shares edges with 7 Sr and 3 Ge, and corners with 4 Sr (Sr–Se–Sr 167 to 174°) and 4 Ge. Through its 5 Se, Ge shares edges with 6 Sr and 2 Ge, and corners with 8 Sr.", "No moments survive from a start with parallel spins.", "The band gap is indirect, from a point near k = (0.22, 0, −0.5) to the zone-boundary point k = (0.5, 0.5, 0). The least direct gap lies at the zone-boundary point k = (0.5, 0.5, 0). Here k is in the reciprocal axes of the conventional cell."]}, "run_times": {"relaxation_and_ground_state": ["The learned potential PET-MAD, first guess at the structure, which DFT may not use (12 atoms): 12 s on 4 vCPUs (Intel Xeon).", "r²SCAN+rVV10 single point (12 atoms, 30 k-points, spin-polarised): 19 s on 4 vCPUs (AMD EPYC).", "r²SCAN+rVV10 single point (12 atoms, 120 k-points): 11 s on 16 vCPUs (AMD EPYC).", "r²SCAN+rVV10 relaxation (12 atoms, 30 k-points, 6 steps): 9 s on 16 vCPUs (AMD EPYC).", "r²SCAN+rVV10 single point with band energies, 2 runs (12 atoms, 30 k-points): 13 s (bands at 75 k-points) and 16 s (bands at 68 k-points) on 16 vCPUs (AMD EPYC).", "Together these used 15 vCPU-minutes."]}}